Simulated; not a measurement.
{"formula": "LaY3Se6", "space_group": "P2_1/m", "property": "refractive index and optical absorption", "method": {"name": "r²SCAN+rVV10 by independent particles, moved to HSE06's gap, without excitons, local fields, phonons or spin–orbit coupling", "program": "dft", "known_error": "In our tests on 54 crystals with direct gaps over 1.2 eV, it missed the refractive index measured below the gap by 3% on average, while Abbe numbers were about a quarter too high, and absorption near the edge was often only half the measured."}, "notes": ["r²SCAN+rVV10 misplaces the f levels of La, so the transitions from or to them are unreliable.", "The onsets share the error of HSE06's gap. In our tests on 150 semiconductors to which it gave 1 to 4 eV, HSE06 missed the measured gap by 0.3 eV on average, and was up to about 1 eV too narrow in ionic ones."], "caution": "Some of these results are doubtful; see the notes after them.", "structure": {"cell": {"a": 11.585, "b": 4.147, "c": 11.878, "beta": 109.15}, "sites": [["La", "2e", 0.0496, 0.25, 0.196], ["Y", "2e", 0.1597, 0.25, 0.5868], ["Y", "2e", 0.4422, 0.25, 0.3339], ["Y", "2e", 0.6799, 0.25, 1], ["Se", "2e", 0.1195, 0.25, 0.9646], ["Se", "2e", 0.3917, 0.25, 0.5567], ["Se", "2e", 0.4813, 0.25, 0.1141], ["Se", "2e", 0.7342, 0.25, 0.7712], ["Se", "2e", 0.8024, 0.25, 0.2501], ["Se", "2e", 0.9163, 0.25, 0.5931]], "relaxed_in": "r²SCAN+rVV10", "starting_structure": "a calculated one from the Alexandria database"}, "values": {"refractive_index_at_long_wavelengths": 2.66, "electronic_permittivity": 7.05, "refractive_index_at_589_nm": 2.95, "refractive_index_at_589_nm_by_polarisation": {"at 25° from a": 2.93, "along b": 2.95, "at 44° from c": 2.98}, "birefringence_at_long_wavelengths": 0.023, "birefringence_at_589_nm": 0.049, "abbe_number": null, "onset_of_direct_absorption_at_1_per_μm_eV": 2.11, "onset_above_band_gap_eV": 0.69, "onset_of_direct_absorption_at_10_per_μm_eV": 3.2, "direct_absorption_at_589_nm_per_μm": 0.96, "efficiency_of_an_ideal_solar_cell_0.5_μm_thick_by_direct_absorption_percent": 13.2}, "ground_state": {"method": "r²SCAN+rVV10", "program": "dft", "energy_above_hull_meV_per_atom": 0, "magnetic_order": "none"}, "notes_on_the_results": {"notes": ["Every transition is moved up by 0.37 eV, which makes the least direct gap 1.42 eV, as in HSE06. That is also its band gap.", "The transition across r²SCAN+rVV10's least direct gap, at Γ, is forbidden or nearly so: its Kane energy 2|p|²/m is under 0.01 eV. The first transition at that point whose mean Kane energy is 1 eV or more lies 1.77 eV higher.", "Direct absorption that is under 1 per μm, but can still matter in a thick piece, begins at the least direct gap of 1.42 eV.", "Some polarisation reaches 1 per μm at 2.04 eV, and at 2.19 eV all of them do, a spread of 0.15 eV. The first polarisation lies at 35° from a and the last along b, 90° apart.", "Up to 8 eV, the mean ε₂, smoothed by 0.1 eV, has a peak of 9.8 at 6.3 eV.", "Light of 589 nm lies above the direct gap, so the index there is the real part of a complex one, which we haven't tested and which can change fast with the wavelength. The mean index rises by 0.2138 from 656 to 486 nm, for an Abbe number of 9.1, which doesn't count, since the crystal absorbs at or near those wavelengths.", "Sunlight (AM1.5G) offers 32.2 mA/cm² above the band gap of 1.42 eV, of which a film 500 nm thick on a mirror, with no reflection at its front, absorbs 13.1. With only the radiative loss of a perfect absorber with that gap, a film's efficiency would be 13.2%.", "Spin–orbit coupling, which is left out, narrows the band gap by 0.06 eV, and may move the onsets by as much.", "The remaining notes are on the crystal's structure and ground state.", "At its size, the gap in r²SCAN+rVV10 is typically 20 to 40% too narrow, by our tests, and can be under half the real one."]}, "run_times": {"this_property": ["HSE06 single point with band energies (20 atoms, 36 k-points, bands at 3 k-points): 51 s on 32 vCPUs (AMD EPYC).", "r²SCAN+rVV10 single point with independent-particle optics (20 atoms, 36 k-points, 291 bands, k·p interpolation between the k-points): 66 s on 16 vCPUs (AMD EPYC).", "r²SCAN+rVV10 single point with independent-particle optics (20 atoms, 36 k-points, 1 k-point for the optics, 85 empty bands): 29 s on 16 vCPUs (AMD EPYC).", "Together these used 53 vCPU-minutes."]}}